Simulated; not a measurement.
{"formula": "Cu2Cr3TaS8", "space_group": "R-3m", "property": "magnetic ground state among collinear orders", "method": {"name": "r²SCAN", "program": "dft", "known_error": "On insulators without a U in our tests, it told rightly whether a magnet has a net moment or is an antiferromagnet in 124 of 135, missed measured ordered moments by 0.4 μB on average, and gave an order to 9 of 22 that really have none. Its competing phases and elements may have used one too. Put on one zero, their energies agreed within 0.13 meV per atom in nine of ten, but about one magnetic run in fifty ended in another state."}, "notes": ["The moments are spins alone, and a site's is that within a sphere whose radius is about 0.4 of its atom's shortest bond.", "A label such as S1 counts that element's sites, in the structure's order.", "The values with spin–orbit coupling rest on a further run, with no atom moved and the spins started along c. All the others leave it out."], "caution": "Some of these results are doubtful; see the notes after them.", "structure": {"cell": {"a": 7.084, "c": 16.985}, "sites": [["Cu", "6c", 0, 0, 0.3729], ["Cr", "9d", 0.5, 0, 0.5], ["Ta", "3a", 0, 0, 0], ["S", "6c", 0, 0, 0.2408], ["S", "18h", 0.1599, 0.8401, 0.0862]], "relaxed_in": "r²SCAN", "starting_structure": "a calculated one from the Materials Project"}, "values": {"magnetic_order": "antiferromagnetic", "kind_of_order_is_decided_in_this_method": true, "net_moment_μB_per_formula_unit": 0.0, "site_moments_μB": {"Cr": [2.74, -2.74], "S1": [0.05, -0.05], "S2": [0.04, -0.04]}, "with_spin_orbit": {"sizes_of_spin_moments_μB": {"Cr": 2.74}}, "without_it_on_the_same_k_points": {"sizes_of_spin_moments_μB": {"Cr": 2.74}}, "list_of_orders": [{"order": "the ground state's order (spins opposed in none of the Cr–Cr pairs at 3.54 Å, all at 6.02 Å and none at 6.14 Å)", "energy_meV_per_magnetic_atom": -7.0}, {"order": "parallel spins", "energy_meV_per_magnetic_atom": 0}, {"order": "spins opposed in 1/3 of the Cr–Cr pairs at 3.54 Å, 1/3 at 6.02 Å and 2/3 at 6.14 Å", "energy_meV_per_magnetic_atom": 0.7}, {"order": "spins opposed in 2/3 of the Cr–Cr pairs at 3.54 Å, 1/3 at 6.02 Å and 1/3 at 6.14 Å", "energy_meV_per_magnetic_atom": 8.7}]}, "ground_state": {"method": "r²SCAN", "program": "dft", "energy_above_hull_meV_per_atom": 0}, "notes_on_the_results": {"notes": ["By their coarse meshes of k-points, the list's energies can be several meV off.", "Spins are parallel out to 3.54 Å, and opposed in all of the Cr–Cr pairs at 6.02 Å and in none at 6.14 Å. The spins form alternating (001) layers, 5.7 Å apart.", "This is the lowest state found from eight collinear starts. The list's distances and energies, per Cr, are from rougher runs with fewer k-points, on the structure relaxed from parallel spins. With the full k-points, and relaxed only where that promised a gain, this state lies 7.2 meV per Cr below parallel spins. Relaxing this order promised next to no gain, so its structure is the one to which the parallel start relaxed. The list leaves out further states, from +9.6 up.", "Calculated moments can open a gap as narrow as this crystal's in one that is really a metal, as r²SCAN's do in TaSe₂, though a real gap may also be wider."]}}